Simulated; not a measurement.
{"formula": "RbPbScBr6", "space_group": "P-31c", "property": "band gap", "method": {"name": "HSE06, without phonons or spin–orbit coupling, but for the values that name the coupling", "program": "dft", "known_error": "In our tests on ten halides of Tl or Pb, HSE06 without spin–orbit coupling missed the measured gap by 0.3 eV on average, either way."}, "notes": ["HSE06's band edges were sought on its k-mesh, at points where the ground state's bands lie at or near their edges, and where its own levels pointed to a narrower gap. So a place that symmetry doesn't fix is usually taken from those bands, and is only rough.", "The change that spin–orbit coupling makes to the gap is from HSE06 made self-consistent with it.", "In our tests on five halides of Tl or Pb, HSE06's gap with the coupling was 0.4 to 1.0 eV narrower than the measured one.", "Coordinates of k are in the reciprocal axes of the conventional cell."], "structure": {"cell": {"a": 7.457, "c": 13.78}, "sites": [["Rb", "2b", 0, 0, 0], ["Pb", "2c", "1/3", "2/3", 0.25], ["Sc", "2d", "2/3", "1/3", 0.25], ["Br", "12i", 0.036, 0.3905, 0.6358]], "relaxed_in": "r²SCAN+rVV10", "starting_structure": "a calculated one from the Alexandria database"}, "values": {"band_gap_eV": 4.29, "gap_type": "direct", "valence_top_at": "near k = (0.41, −0.2, 0.03)", "conduction_bottom_at": "near k = (0.41, −0.2, 0.03)", "least_direct_gap_eV": 4.29, "band_gap_with_spin_orbit_eV": 3.87, "least_direct_gap_with_spin_orbit_eV": 3.87}, "ground_state": {"method": "r²SCAN+rVV10", "program": "dft", "energy_above_hull_meV_per_atom": 41, "band_gap_eV": 3.42, "band_gap_with_spin_orbit_eV": 3.2, "magnetic_order": "none"}, "run_times": {"this_property": ["HSE06 single point with band energies, 2 runs (18 atoms, 12 k-points): 44 s (bands at 3 k-points) and 51 s (bands at 4 k-points) on 16 vCPUs (Intel Xeon).", "HSE06+SOC single point with band energies (18 atoms, 12 k-points, bands at 3 k-points): 4.5 min on 32 vCPUs (Intel Xeon).", "Together these used 2.8 vCPU-hours."]}}